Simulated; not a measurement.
{"material": "amorphous SiO₂/largely crystalline HfO₂ with an oxide layer of 75% Ge and 25% Po", "family": "dipole layers between amorphous silica and largely crystalline hafnia", "design": {"dopant": "Po", "codopant": "Ge", "share": 75}, "added_cations_1e14_per_cm2": {"Ge": 5.44, "Po": 1.81}, "method": "Learned potentials made this structure. NEP89 quenched the two films, and PET-MAD relaxed them, and then, with every mass set to 25 u, melted the middle of the stack at 5000 K, held it at 3200 K for 4.5 ps, cooled it to 1400 K in 9 ps and then to 100 K, and relaxed it. r²SCAN at 500 eV (PAW, Γ point, dipole correction) then relaxed it for up to 12 steps, towards 0.12 eV/Å. Atoms tagged 0 stayed where the potentials put them, and those tagged 2 moved as one body. The undoped stacks' and crystalline oxides' values were calculated beforehand in the DFT code, with the same PAW files. A threshold shift is the vacuum step of a blank, which is the same stack with a layer of HfO₂, less this stack's.", "check_against_measurements": "This method missed its check: for six elements, differences between mean shifts were 0.32 V off, where 0.25 was allowed and predicting no change gives 0.44. That supports a large change's direction, and not its size. The other quantities are unchecked. No measured shift was compared for Ge. No measured shift was compared for Po.", "limits": "There is no silicon channel, gate metal or fixed charge, and the layer was put at the interface by hand. The potentials have no explicit long-range electrostatics. PET-MAD's energies favour large dipoles more than r²SCAN's do, so it probably exaggerates differences between layers. The slab's free faces can set its gap. The melt's height is fixed by an assumed volume for each oxide, which the added thickness mostly repeats.", "note": "This is one small glass. Its step scatters from glass to glass by 0.6 to 1.2 V, depending on the layer, so only the mean of many is a prediction. A state's shares are as the DFT code divides it among the atoms, and another division would give other shares.", "zero_of_the_shifts": "The blank only adds HfO₂ to HfO₂, which should shift nothing, yet its vacuum step lies 0.26 ± 0.05 V from that of the stack with no layer, for an unknown cause. So the zero of these shifts is unsure by about that much, and those from the blank were mostly more negative than the measured ones.", "threshold_shift_of_all_cells_V": {"mean": -0.609, "standard_error": 0.074, "cells": 126, "mean_from_the_stack_with_no_layer": -0.348}, "r2SCAN": {"vacuum_step_hafnia_less_silica_eV": -1.202, "slab_gap_eV": 3.103, "highest_filled_state_shares": {"O": 0.95, "Si": 0.0, "Hf": 0.03, "Ge": 0.01, "Po": 0.0}, "lowest_empty_state_shares": {"O": 0.47, "Si": 0.01, "Hf": 0.12, "Ge": 0.03, "Po": 0.37}, "threshold_shift_V": -0.653, "largest_force_left_eV_per_angstrom": 0.112, "dopants": {"Ge": {"effective_coordination_number": 4.08, "oxygen_bond_angstrom": 1.765, "share_of_its_oxygens_on_Si": 0.17, "share_of_its_oxygens_on_Hf": 0.75}, "Po": {"effective_coordination_number": 3.79, "oxygen_bond_angstrom": 2.098, "share_of_its_oxygens_on_Si": 0.29, "share_of_its_oxygens_on_Hf": 0.43}}, "Si_O_Si_bridges": 44, "oxygens_on_one_Si": 8, "O_O_bonds": 0}, "structure_from_the_learned_potentials": {"cell_angstrom": [10.5, 10.5, 29.0], "elements": "O O O O O O O O O O Si O O Si O Si O Si Si Si O O Si O Si Si O O O O O O O O O Si Si Si Si O O O O Si Si Si Si O O O O O O Si O Si Si Si O Si Si O O O Si O O O O O O O Hf O O Hf O O O Hf Hf O Hf O Hf Hf Hf Hf O Hf O O Hf O O O Hf Hf Hf O O O O O O O O O O O O Hf Hf O Hf Hf O O O Hf O O Hf O O O O O Hf O O O O O O Hf O O Hf O O O O Hf O O O Ge O O Ge O O O O Ge Po O O O O Po O Ge O Ge Ge O", "tags": "000000101001100110010111001110000001011111110011010100101011101010111111111211222211112211212122112222211112221211221211111121212122122122112222111111111111111111111111", "positions_angstrom": [[5.554, 1.892, 6.08], [6.562, 4.452, 5.572], [10.26, 9.547, 7.518], [0.335, 1.472, 8.636], [4.855, 10.169, 7.445], [3.696, 0.195, 5.104], [0.934, 4.355, 9.931], [0.95, 10.071, 5.191], [2.003, 0.321, 11.853], [6.982, 8.707, 7.546], [5.445, 3.518, 6.374], [4.407, 0.194, 14.547], [5.578, 2.463, 13.551], [2.313, 3.588, 6.008], [0.058, 5.784, 7.783], [3.47, 7.485, 9.522], [1.006, 6.848, 12.67], [0.138, 5.9, 6.169], [1.889, 1.726, 8.24], [5.42, 5.92, 11.272], [4.656, 7.613, 8.35], [2.168, 6.681, 8.983], [5.555, 0.857, 13.621], [7.839, 3.356, 9.23], [2.177, 0.62, 5.564], [10.296, 10.442, 8.846], [6.347, 5.049, 14.489], [10.054, 0.856, 12.979], [9.569, 2.519, 10.851], [8.821, 9.131, 5.487], [3.919, 3.954, 5.916], [5.776, 3.847, 7.964], [0.394, 7.495, 5.819], [2.238, 0.575, 7.172], [6.264, 9.827, 5.304], [6.532, 10.254, 11.15], [7.304, 8.705, 5.932], [1.144, 1.288, 12.833], [0.776, 5.864, 9.239], [9.98, 4.775, 12.077], [8.774, 0.508, 9.214], [6.412, 5.536, 10.027], [5.327, 0.161, 12.166], [10.14, 6.401, 11.915], [7.601, 5.665, 6.014], [6.919, 4.729, 8.768], [8.346, 1.955, 9.926], [7.154, 0.578, 14.123], [7.612, 5.646, 7.637], [4.071, 6.604, 10.706], [9.173, 5.46, 5.568], [7.482, 9.232, 11.974], [2.057, 3.175, 7.556], [10.387, 9.056, 5.975], [0.718, 9.747, 9.938], [5.102, 0.3, 5.96], [7.408, 7.807, 12.822], [5.566, 8.991, 8.31], [10.363, 6.674, 10.311], [2.209, 10.3, 10.355], [0.219, 3.622, 11.211], [7.103, 7.134, 5.477], [4.989, 4.602, 12.07], [1.957, 2.213, 5.142], [2.827, 10.279, 14.612], [1.336, 4.87, 5.658], [5.96, 9.581, 9.788], [8.809, 7.088, 12.429], [1.214, 2.794, 12.195], [3.147, 9.008, 10.052], [2.699, 1.158, 9.546], [7.243, 1.266, 10.954], [6.688, 6.483, 15.931], [0.942, 2.025, 20.287], [8.137, 8.027, 17.034], [1.329, 7.212, 22.364], [7.15, 7.82, 14.409], [5.91, 0.929, 17.715], [8.329, 5.847, 23.839], [10.079, 4.547, 23.468], [4.831, 1.963, 22.367], [4.831, 5.844, 23.836], [10.195, 7.599, 19.405], [2.508, 6.927, 15.291], [3.612, 10.203, 19.931], [6.42, 4.976, 19.802], [6.577, 9.796, 23.466], [6.582, 4.551, 23.466], [6.725, 6.129, 18.269], [6.619, 0.894, 19.596], [6.578, 8.324, 22.074], [8.327, 4.488, 20.308], [1.328, 1.962, 22.368], [1.678, 4.407, 19.96], [1.328, 8.652, 23.889], [8.327, 0.594, 23.843], [1.3, 10.089, 17.691], [3.096, 5.979, 19.795], [10.077, 9.798, 23.467], [3.08, 3.073, 22.082], [10.079, 3.074, 22.08], [8.326, 8.653, 23.886], [4.832, 3.404, 23.893], [10.463, 1.089, 18.203], [0.437, 9.654, 19.702], [7.898, 9.943, 19.02], [4.9, 6.914, 20.23], [4.826, 0.594, 23.838], [10.079, 8.323, 22.077], [3.079, 8.325, 22.076], [8.472, 5.529, 16.073], [8.328, 7.212, 22.361], [2.89, 2.948, 19.011], [2.89, 8.853, 18.574], [4.828, 7.212, 22.362], [3.08, 4.547, 23.469], [9.532, 2.351, 15.193], [1.33, 5.843, 23.837], [8.638, 1.704, 20.192], [6.787, 8.24, 18.765], [7.079, 2.859, 16.156], [4.335, 4.358, 19.698], [3.657, 7.77, 16.86], [2.789, 6.227, 17.856], [8.33, 3.404, 23.893], [8.342, 7.469, 20.158], [10.076, 5.795, 21.881], [4.666, 6.094, 16.206], [8.329, 1.961, 22.368], [4.231, 3.294, 17.246], [1.328, 3.401, 23.896], [3.071, 0.546, 21.882], [6.577, 3.071, 18.934], [3.079, 5.796, 21.882], [10.075, 0.545, 21.883], [2.786, 4.811, 16.219], [4.828, 8.652, 23.89], [6.576, 0.546, 21.882], [10.105, 3.977, 19.776], [9.505, 3.43, 17.787], [1.326, 0.593, 23.841], [6.581, 5.796, 21.879], [6.582, 3.074, 22.079], [3.077, 9.799, 23.467], [10.058, 10.243, 16.185], [4.655, 1.542, 20.243], [5.457, 9.59, 19.723], [9.879, 4.974, 16.851], [2.311, 9.043, 13.695], [2.677, 0.882, 18.615], [5.054, 4.164, 13.781], [6.176, 7.018, 12.137], [1.373, 7.118, 20.309], [3.485, 4.097, 14.496], [10.23, 7.867, 14.787], [1.374, 7.623, 14.186], [8.448, 2.073, 13.489], [1.922, 1.092, 14.253], [0.756, 5.087, 15.84], [2.614, 9.707, 16.135], [10.144, 5.711, 18.534], [8.736, 1.583, 16.92], [0.319, 8.206, 17.54], [10.164, 0.739, 19.969], [5.553, 8.282, 17.15], [9.582, 8.548, 16.245], [5.82, 2.65, 17.346], [1.877, 3.495, 17.497]]}, "structure_after_r2SCAN": {"cell_angstrom": [10.5, 10.5, 29.0], "elements": "O O O O O O O O O O Si O O Si O Si O Si Si Si O O Si O Si Si O O O O O O O O O Si Si Si Si O O O O Si Si Si Si O O O O O O Si O Si Si Si O Si Si O O O Si O O O O O O O Hf O O Hf O O O Hf Hf O Hf O Hf Hf Hf Hf O Hf O O Hf O O O Hf Hf Hf O O O O O O O O O O O O Hf Hf O Hf Hf O O O Hf O O Hf O O O O O Hf O O O O O O Hf O O Hf O O O O Hf O O O Ge O O Ge O O O O Ge Po O O O O Po O Ge O Ge Ge O", "tags": "000000101001100110010111001110000001011111110011010100101011101010111111111211222211112211212122112222211112221211221211111121212122122122112222111111111111111111111111", "positions_angstrom": [[5.554, 1.892, 6.08], [6.562, 4.452, 5.572], [10.26, 9.547, 7.518], [0.335, 1.472, 8.636], [4.855, 10.169, 7.445], [3.696, 0.195, 5.104], [0.947, 4.364, 9.911], [0.95, 10.071, 5.191], [2.006, 0.325, 11.838], [6.982, 8.707, 7.546], [5.445, 3.518, 6.374], [4.505, 0.302, 14.518], [5.736, 2.533, 13.508], [2.313, 3.588, 6.008], [0.058, 5.784, 7.783], [3.483, 7.486, 9.526], [1.099, 6.878, 12.669], [0.138, 5.9, 6.169], [1.889, 1.726, 8.24], [5.48, 5.984, 11.27], [4.656, 7.613, 8.35], [2.205, 6.655, 8.972], [5.668, 0.929, 13.587], [7.853, 3.376, 9.219], [2.177, 0.62, 5.564], [10.296, 10.442, 8.846], [6.549, 5.096, 14.466], [10.086, 0.914, 12.982], [9.574, 2.571, 10.858], [8.821, 9.131, 5.487], [3.919, 3.954, 5.916], [5.776, 3.847, 7.964], [0.394, 7.495, 5.819], [2.238, 0.575, 7.172], [6.264, 9.827, 5.304], [6.571, 10.291, 11.121], [7.304, 8.705, 5.932], [1.176, 1.312, 12.817], [0.798, 5.871, 9.229], [10.043, 4.812, 12.098], [8.785, 0.531, 9.214], [6.437, 5.572, 10.009], [5.385, 0.198, 12.157], [10.223, 6.436, 11.926], [7.601, 5.665, 6.014], [6.919, 4.729, 8.768], [8.365, 1.982, 9.925], [7.261, 0.624, 14.072], [7.612, 5.646, 7.637], [4.11, 6.641, 10.726], [9.173, 5.46, 5.568], [7.558, 9.288, 11.924], [2.057, 3.175, 7.556], [10.387, 9.056, 5.975], [0.718, 9.751, 9.936], [5.102, 0.3, 5.96], [7.497, 7.875, 12.784], [5.566, 8.991, 8.31], [10.42, 6.691, 10.316], [2.212, 10.3, 10.345], [0.247, 3.654, 11.207], [7.103, 7.134, 5.477], [5.088, 4.673, 12.086], [1.957, 2.213, 5.142], [2.94, 10.35, 14.555], [1.336, 4.87, 5.658], [5.964, 9.598, 9.781], [8.9, 7.15, 12.422], [1.251, 2.812, 12.167], [3.142, 9.005, 10.044], [2.702, 1.158, 9.538], [7.26, 1.305, 10.937], [6.878, 6.57, 15.906], [1.216, 2.156, 20.25], [8.33, 8.119, 16.991], [1.585, 7.35, 22.323], [7.255, 7.906, 14.371], [6.158, 1.024, 17.676], [8.584, 5.984, 23.799], [10.335, 4.684, 23.428], [5.087, 2.1, 22.326], [5.087, 5.981, 23.795], [10.439, 7.739, 19.396], [2.696, 7.012, 15.252], [3.846, 10.326, 19.889], [6.667, 5.076, 19.764], [6.833, 9.933, 23.425], [6.837, 4.688, 23.426], [6.935, 6.222, 18.228], [6.86, 1.002, 19.561], [6.833, 8.461, 22.033], [8.572, 4.611, 20.291], [1.584, 2.099, 22.327], [1.93, 4.548, 19.957], [1.583, 8.79, 23.848], [8.582, 0.731, 23.802], [1.514, 10.215, 17.662], [3.345, 6.102, 19.761], [10.332, 9.935, 23.426], [3.336, 3.21, 22.042], [10.335, 3.211, 22.04], [8.582, 8.79, 23.845], [5.088, 3.541, 23.852], [10.718, 1.233, 18.172], [0.674, 9.787, 19.671], [8.122, 10.059, 18.952], [5.157, 7.053, 20.18], [5.081, 0.731, 23.798], [10.335, 8.46, 22.036], [3.334, 8.462, 22.036], [8.656, 5.597, 16.056], [8.584, 7.349, 22.321], [3.128, 3.056, 19.003], [3.115, 8.976, 18.534], [5.084, 7.349, 22.321], [3.336, 4.684, 23.428], [9.727, 2.401, 15.191], [1.585, 5.98, 23.796], [8.898, 1.832, 20.14], [6.996, 8.348, 18.74], [7.29, 2.873, 16.067], [4.58, 4.476, 19.669], [3.863, 7.88, 16.807], [3.02, 6.345, 17.821], [8.585, 3.542, 23.852], [8.576, 7.599, 20.115], [10.332, 5.932, 21.84], [4.858, 6.205, 16.144], [8.585, 2.098, 22.328], [4.458, 3.389, 17.221], [1.584, 3.538, 23.856], [3.327, 0.683, 21.841], [6.843, 3.183, 18.855], [3.335, 5.934, 21.842], [10.33, 0.682, 21.843], [2.972, 4.918, 16.206], [5.084, 8.789, 23.849], [6.832, 0.683, 21.842], [10.359, 4.13, 19.771], [9.733, 3.568, 17.78], [1.582, 0.73, 23.8], [6.836, 5.933, 21.838], [6.837, 3.212, 22.039], [3.333, 9.936, 23.426], [10.226, 10.368, 16.197], [4.894, 1.672, 20.191], [5.689, 9.714, 19.697], [10.085, 5.113, 16.839], [2.465, 9.092, 13.651], [2.909, 0.993, 18.573], [5.227, 4.233, 13.784], [6.258, 7.086, 12.107], [1.629, 7.262, 20.272], [3.669, 4.156, 14.508], [10.403, 7.984, 14.776], [1.526, 7.677, 14.163], [8.539, 2.142, 13.576], [1.99, 1.137, 14.222], [0.949, 5.206, 15.812], [2.763, 9.784, 16.084], [10.378, 5.85, 18.514], [8.978, 1.745, 16.958], [0.523, 8.326, 17.524], [10.437, 0.888, 19.936], [5.755, 8.37, 17.134], [9.778, 8.674, 16.239], [6.044, 2.74, 17.285], [2.091, 3.614, 17.509]]}, "run_times": ["melt and quench of 2 cells with the learned potential PET-MAD, 64 runs (168 atoms): 3,401 to 5,595 s each on 4 vCPUs (AMD EPYC, Intel Xeon).", "r²SCAN relaxation, 128 runs (168 atoms): 415 to 2,333 s each on 16 vCPUs (AMD EPYC, Intel Xeon).", "HSE06 single point, 4 runs (168 atoms): 967 to 1,011 s each on 16 vCPUs (AMD EPYC)."]}